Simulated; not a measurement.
{"formula": "Ca2NiPd3Sn4", "space_group": "P-4m2", "property": "relaxed structure and formation energy", "method": {"name": "r²SCAN", "program": "dft", "known_error": "On alloys and other crystals with few anions or none in our tests, it missed measured formation enthalpies by 0.05 eV per atom and volumes by 1.5% on average. Its competing phases and elements may have used any of our builds. Put on one zero, their energies agreed within 0.13 meV per atom in nine of ten, but about one magnetic run in fifty ended in another state."}, "notes": ["A learned potential took the relaxation's first steps, and DFT finished it. No distortion of lower symmetry was looked for, except any that an order of spins or orbitals brings, so the crystal may be unstable against one.", "The values with spin–orbit coupling rest on a further run, with no atom moved. All the others leave it out.", "The hull is built from a list of measured and predicted phases of these elements, in the same method. Most of those were relaxed by a learned potential and then loosely by DFT, which in a few left the potential's cell as it was.", "In our tests the cohesive energies of 22 transition metals missed by 0.4 eV per atom on average, and a compound carries its elements' errors in proportion.", "The states at the Fermi level are averaged over about 0.1 eV.", "A label such as Pd1 counts that element's sites, in the structure's order.", "Our list of phases has no other structure of this formula, so none was compared.", "r²SCAN puts grey tin, the reference for Sn, about 0.1 eV per atom too far below white tin, the metal (against the real difference in Mehl et al., arXiv:2010.07168). So a metal's formation energy can be about 0.1 eV too high for each Sn atom, as our fit to measured intermetallics also finds, with a wide scatter. That changes its energy above the hull only where elemental Sn is a competing phase."], "values": {"formation_energy_eV_per_atom": -0.606, "energy_above_hull_meV_per_atom": 47, "cohesive_energy_eV_per_atom": 4.02, "band_gap_eV": 0.0, "states_at_fermi_level_per_eV_per_atom": 0.47, "unenhanced_sommerfeld_coefficient_mJ_per_K2_per_mol_of_atoms": 1.11, "density_g_per_cm3": 7.12, "volume_Å3_per_atom": 21.76, "magnetic_order": "none", "formation_energy_with_spin_orbit_eV_per_atom": -0.602, "band_gap_with_spin_orbit_eV": 0.0, "states_at_fermi_level_with_spin_orbit_per_eV_per_atom": 0.47, "dimensions_of_bonding": 3, "is_polar": false, "nearest_neighbours_Å": {"Ni–Sn": 2.59, "Pd–Sn": 2.59, "Ca–Sn": 3.42}, "neighbours": {"Ca": "8 Sn (4 at 3.42 and 4 at 3.61 Å), 6 Pd at 3.43 Å and 2 Ni at 3.43 Å [1 more Sn at 3.91 Å]", "Ni": "4 Sn at 2.59 Å, 4 Pd at 3.16 Å and 4 Ca at 3.43 Å", "Pd1": "4 Sn at 2.59 Å, 4 Ni at 3.16 Å and 4 Ca at 3.43 Å", "Pd2": "5 Sn (1 at 2.62 and 4 at 2.70 Å) and 4 Ca at 3.43 Å", "Sn1 and Sn2": "4 Pd at 2.70 Å, 4 Sn at 3.16 Å and 4 Ca at 3.61 Å [distorted cuboctahedron]", "Sn3": "2 Ni at 2.59 Å, 3 Pd (2 at 2.59 and 1 at 2.62 Å) and 4 Ca at 3.42 Å [1 more Ca at 3.91 Å]"}, "lowest_mixture_of_other_formulas": [{"formula": "CaPdSn", "space_group": "Pnma", "share_of_atoms": 0.55, "formation_energy_eV_per_atom": -0.843, "structure_is_from": "the Materials Project"}, {"formula": "Ni6Sn5", "space_group": "C2/c", "share_of_atoms": 0.183, "formation_energy_eV_per_atom": -0.226, "structure_is_from": "our own calculations"}, {"formula": "PdSn", "space_group": "Pnma", "share_of_atoms": 0.183, "formation_energy_eV_per_atom": -0.503, "structure_is_from": "the Materials Project"}, {"formula": "Ca2Pd3Sn5", "space_group": "Cmc2_1", "share_of_atoms": 0.083, "formation_energy_eV_per_atom": -0.661, "structure_is_from": "Alexandria"}], "energy_above_that_mixture_meV_per_atom": 47}, "structure": {"cell": {"a": 4.473, "c": 10.876}, "sites": [["Ca", "2g", 0, 0.5, 0.2395], ["Ni", "1a", 0, 0, 0], ["Pd", "1b", 0.5, 0.5, 0], ["Pd", "2g", 0, 0.5, 0.6389], ["Sn", "1c", 0.5, 0.5, 0.5], ["Sn", "1d", 0, 0, 0.5], ["Sn", "2g", 0, 0.5, 0.8802]], "relaxed_in": "r²SCAN", "before_relaxation": {"source": "a calculated one from the Alexandria database", "space_group": "P-4m2", "cell": {"a": 4.502, "c": 11.058}, "sites": [["Ca", "2g", 0, 0.5, 0.2401], ["Ni", "1a", 0, 0, 0], ["Pd", "1b", 0.5, 0.5, 0], ["Pd", "2g", 0, 0.5, 0.6408], ["Sn", "1c", 0.5, 0.5, 0.5], ["Sn", "1d", 0, 0, 0.5], ["Sn", "2g", 0, 0.5, 0.8797]]}}, "notes_on_the_results": {"notes": ["The formation energy is relative to fcc Ca, ferromagnetic fcc Ni, fcc Pd (ferromagnetic in r²SCAN, unlike the real metal; the moments lower that metal by about 10 meV per Pd atom) and grey Sn.", "No lower state came from starting with parallel or opposed spins."]}, "run_times": {"relaxation_and_ground_state": ["The learned potential PET-OMat, first guess at the structure, which DFT may not use (10 atoms): 9 s on 4 vCPUs (Intel Xeon).", "r²SCAN single point, 8 runs: from 8 s (10 atoms, 144 k-points, light settings) to 68 s (20 atoms, 72 k-points, spin-polarised, light settings) on 4 vCPUs, summing to 3.4 min.", "r²SCAN single point (20 atoms, 72 k-points, spin-polarised, light settings): 21 s on 16 vCPUs (AMD EPYC).", "r²SCAN relaxation, 2 runs (10 atoms): 13 s (192 k-points, 6 steps) and 19 s (384 k-points, 5 steps) on 16 vCPUs (AMD EPYC).", "r²SCAN single point with band energies (10 atoms, 196 k-points, bands at 121 k-points): 22 s on 16 vCPUs (AMD EPYC).", "r²SCAN single point with density of states (10 atoms, 147 k-points, 1,176-point k-mesh for the density of states): 16 s on 16 vCPUs (AMD EPYC).", "r²SCAN+SOC single point with density of states (10 atoms, 147 k-points, 1,176-point k-mesh for the density of states): 1.8 min on 16 vCPUs (Intel Xeon).", "Together these used 67 vCPU-minutes."]}}